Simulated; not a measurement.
{"formula": "AgBiO3", "space_group": "R-3", "property": "orbital make-up of the electronic states", "method": {"name": "r²SCAN, with Löwdin's projections of the states", "program": "our DFT code", "known_error": "In our tests on 61 crystals, our DFT code and VASP agreed within 0.05 eV on a centre and 1 point on a share nine times in ten, but another choice of orbitals often changes a share by 10 to 60% of itself, and typically moves a centre by 0.1 eV, or by 0.3 for an early metal's d and 0.7 for a metal's p."}, "notes": ["Our DFT code projects the states on free atoms' orbitals, made orthogonal by Löwdin's method, and our own script averages over energy, so counts and shares are approximate.", "A shell's centre is the mean energy of the middle 80% of its filled states, over all its element's atoms, and its marks are the means around their 10% and 90% points. Its count includes its share of the bonds, so a formally empty shell has one too.", "What a shell has below the lowest energy that is counted, as in the 2s bands of N, O and F, is left out, so its count can be short.", "Energies are from the Fermi level, and states are counted down to −12 eV, or −17 for Bi 6s. A shell may have gaps between its marks, so its centre is a mean and needn't be a level. Weight in a distant band can pull a mark far out, and the centre too.", "Densities of states are of both spins, and are converged to about 5%, except beside narrow peaks and in dips. Those at the Fermi level are averaged over about 0.1 eV, so beside a steep edge they take in its tail.", "The rest of the states lies in shells that aren't named, such as most elements' outer s, or in no orbital, as between the atoms. Most metals' empty p shells aren't projected on, so their neighbours' counts and shares take in part of that weight.", "These states are calculated without spin–orbit coupling, which would split Bi 6p.", "The remaining notes are on the crystal's structure and ground state.", "r²SCAN puts Cu's and Ag's filled d levels too high, so such a compound's gap is typically 0.8 to 1.5 eV too narrow, and can close."], "structure": {"cell": {"a": 5.682, "c": 15.803}, "sites": [["Ag", "6c", 0, 0, 0.1319], ["Bi", "6c", 0, 0, 0.3425], ["O", "18f", 0.015, 0.3862, 0.925]], "relaxed_in": "r²SCAN", "starting_structure": "a measured one from the Crystallography Open Database"}, "values": {"filled_shells": {"Ag 4d": {"electrons_per_atom": 9.8, "centre_eV": -1.46, "lower_mark_eV": -3.3, "upper_mark_eV": -0.2}, "Bi 6s": {"electrons_per_atom": 1.1, "centre_eV": -9.53, "lower_mark_eV": -10.6, "upper_mark_eV": -6.4}, "Bi 6p": {"electrons_per_atom": 1.1, "centre_eV": -4.71, "lower_mark_eV": -5.6, "upper_mark_eV": -2.4}, "O 2p": {"electrons_per_atom": 4.9, "centre_eV": -3.05, "lower_mark_eV": -5.8, "upper_mark_eV": -0.7}}, "states_at_the_fermi_level_per_eV_per_atom": null, "mean_states_per_eV_per_atom_in_ranges_from_the_fermi_level": {"−1.5 to 0 eV": 1.17, "−0.3 to 0 eV": 1.52, "0 to 0.3 eV": 0.028, "0 to 1.5 eV": 0.068}, "shares_at_the_fermi_level_percent": {"Ag 4d": 56, "O 2p": 41, "the rest": 2}, "states_at_the_fermi_level_per_eV_per_atom_of_its_element": null}, "ground_state": {"method": "r²SCAN", "program": "our DFT code", "energy_above_hull_meV_per_atom": 61, "magnetic_order": "none"}, "notes_on_the_results": {"notes": ["No value is given for the states at the Fermi level, since the states vary too steeply with energy there for an average to describe them.", "Within 1.5 eV of the Fermi level the density of states, per eV and atom and averaged over about 0.1 eV, is highest (1.74) at −1.10 eV. It stays above half of that from −1.68 to −0.93 eV. Within 1.5 eV of the Fermi level it is lowest (0.026) at +0.25 eV."]}, "run_times": {"this_property": ["Our DFT code, r²SCAN single point with density of states (10 atoms, 8×8×8 k-mesh, 14×14×14 k-mesh for the density of states): 20 s on 16 vCPUs (AMD EPYC)."]}}